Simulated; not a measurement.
{"formula": "C6H16N2O6", "space_group": "P2_1", "property": "electric field gradients and quadrupole couplings", "method": {"name": "r²SCAN+rVV10", "program": "dft", "known_error": "In our tests on 74 crystals, 83 quadrupole couplings of various elements lay typically 10% from the measured ones, and within 25% four times in five, though small ones can be far off."}, "notes": ["The gradients are for atoms at rest. Vzz is the tensor's principal value of largest size. A coupling is the size of eQVzz/h, for the isotope's tabulated quadrupole moment Q (Stone, IAEA, INDC(NDS)-0833, 2021). A site's number counts its element's sites in the structure's order.", "Our tests had no ²H, and no ¹⁴N in a molecule. Where water or a CH₃, NH₃ or NH₄ group turns, a measured coupling is an average, and can be far smaller.", "The remaining notes are on the crystal's structure and ground state.", "In a crystal of molecules, the gap in r²SCAN+rVV10 was typically 35 to 45% narrower than by G₀W₀ in our tests."], "caution": "Some of these results are doubtful; see the notes after them.", "structure": {"cell": {"a": 5.578, "b": 12.987, "c": 6.822, "beta": 103.89}, "sites": [["C", "2a", 0.111, 0, 0.2713], ["C", "2a", 0.112, 0.5512, 0.6834], ["C", "2a", 0.1039, 0.321, 0.2721], ["C", "2a", 0.2961, 0.7195, 0.2569], ["C", "2a", 0.2814, 0.2565, 0.1741], ["C", "2a", 0.3281, 0.8354, 0.2774], ["H", "2a", 0.0194, 0.8603, 0.3882], ["H", "2a", 0.0375, 0.3619, 0.865], ["H", "2a", 0.0646, 0.6318, 0.6456], ["H", "2a", 0.1395, 0.025, 0.1261], ["H", "2a", 0.1554, 0.5146, 0.5503], ["H", "2a", 0.1879, 0.6976, 0.1075], ["H", "2a", 0.2085, 0.6893, 0.3715], ["H", "2a", 0.2746, 0.019, 0.389], ["H", "2a", 0.29, 0.9333, 0.7764], ["H", "2a", 0.4068, 0.8664, 0.1582], ["H", "2a", 0.348, 0.1972, 0.5751], ["H", "2a", 0.3754, 0.2017, 0.8264], ["H", "2a", 0.4489, 0.8548, 0.4238], ["H", "2a", 0.4342, 0.5981, 0.8258], ["H", "2a", 0.441, 0.4616, 0.1114], ["H", "2a", 0.4594, 0.0929, 0.7211], ["O", "2a", 0.0277, 0.8873, 0.8352], ["O", "2a", 0.1067, 0.2984, 0.4522], ["O", "2a", 0.2651, 0.2726, 0.9892], ["O", "2a", 0.318, 0.5456, 0.8529], ["O", "2a", 0.4196, 0.1927, 0.2831], ["O", "2a", 0.4475, 0.9609, 0.7552], ["N", "2a", 0.0882, 0.8863, 0.2659], ["N", "2a", 0.4555, 0.1732, 0.7132]], "relaxed_in": "r²SCAN+rVV10", "starting_structure": "a measured one from the Crystallography Open Database"}, "values": {"sites": {"C1": {"Vzz_1e21_V_per_m2": 3.51, "asymmetry": 0.16}, "C2": {"Vzz_1e21_V_per_m2": 3.46, "asymmetry": 0.32}, "C3": {"Vzz_1e21_V_per_m2": 3.76, "asymmetry": 0.26}, "C4": {"Vzz_1e21_V_per_m2": 3.29, "asymmetry": 0.36}, "C5": {"Vzz_1e21_V_per_m2": 3.84, "asymmetry": 0.29}, "C6": {"Vzz_1e21_V_per_m2": 3.34, "asymmetry": 0.43}, "H1": {"Vzz_1e21_V_per_m2": 1.95, "asymmetry": 0.06, "isotope": "2H", "quadrupole_coupling_size_MHz": 0.135, "highest_NQR_line_MHz": 0.103}, "H2": {"Vzz_1e21_V_per_m2": 2.37, "asymmetry": 0.11, "isotope": "2H", "quadrupole_coupling_size_MHz": 0.163, "highest_NQR_line_MHz": 0.127}, "H3": {"Vzz_1e21_V_per_m2": 2.58, "asymmetry": 0.06, "isotope": "2H", "quadrupole_coupling_size_MHz": 0.178, "highest_NQR_line_MHz": 0.137}, "H4": {"Vzz_1e21_V_per_m2": 2.72, "asymmetry": 0.07, "isotope": "2H", "quadrupole_coupling_size_MHz": 0.188, "highest_NQR_line_MHz": 0.144}, "H5": {"Vzz_1e21_V_per_m2": 2.55, "asymmetry": 0.05, "isotope": "2H", "quadrupole_coupling_size_MHz": 0.176, "highest_NQR_line_MHz": 0.134}, "H6": {"Vzz_1e21_V_per_m2": 2.71, "asymmetry": 0.05, "isotope": "2H", "quadrupole_coupling_size_MHz": 0.187, "highest_NQR_line_MHz": 0.143}, "H7": {"Vzz_1e21_V_per_m2": 2.71, "asymmetry": 0.07, "isotope": "2H", "quadrupole_coupling_size_MHz": 0.187, "highest_NQR_line_MHz": 0.144}, "H8": {"Vzz_1e21_V_per_m2": 2.71, "asymmetry": 0.07, "isotope": "2H", "quadrupole_coupling_size_MHz": 0.187, "highest_NQR_line_MHz": 0.144}, "H9": {"Vzz_1e21_V_per_m2": 3.01, "asymmetry": 0.15, "isotope": "2H", "quadrupole_coupling_size_MHz": 0.208, "highest_NQR_line_MHz": 0.164}, "H10": {"Vzz_1e21_V_per_m2": 2.67, "asymmetry": 0.08, "isotope": "2H", "quadrupole_coupling_size_MHz": 0.185, "highest_NQR_line_MHz": 0.142}, "H11": {"Vzz_1e21_V_per_m2": 2.64, "asymmetry": 0.11, "isotope": "2H", "quadrupole_coupling_size_MHz": 0.182, "highest_NQR_line_MHz": 0.142}, "H12": {"Vzz_1e21_V_per_m2": 2.15, "asymmetry": 0.04, "isotope": "2H", "quadrupole_coupling_size_MHz": 0.149, "highest_NQR_line_MHz": 0.113}, "H13": {"Vzz_1e21_V_per_m2": 2.61, "asymmetry": 0.07, "isotope": "2H", "quadrupole_coupling_size_MHz": 0.18, "highest_NQR_line_MHz": 0.138}, "H14": {"Vzz_1e21_V_per_m2": 3.05, "asymmetry": 0.18, "isotope": "2H", "quadrupole_coupling_size_MHz": 0.211, "highest_NQR_line_MHz": 0.168}, "H15": {"Vzz_1e21_V_per_m2": 3.95, "asymmetry": 0.11, "isotope": "2H", "quadrupole_coupling_size_MHz": 0.273, "highest_NQR_line_MHz": 0.212}, "H16": {"Vzz_1e21_V_per_m2": 2.29, "asymmetry": 0.05, "isotope": "2H", "quadrupole_coupling_size_MHz": 0.158, "highest_NQR_line_MHz": 0.121}, "O1": {"Vzz_1e21_V_per_m2": -13.0, "asymmetry": 0.39, "isotope": "17O", "quadrupole_coupling_size_MHz": 8.02, "highest_NQR_line_MHz": 2.34}, "O2": {"Vzz_1e21_V_per_m2": -12.0, "asymmetry": 0.58, "isotope": "17O", "quadrupole_coupling_size_MHz": 7.45, "highest_NQR_line_MHz": 2.11}, "O3": {"Vzz_1e21_V_per_m2": -11.8, "asymmetry": 0.62, "isotope": "17O", "quadrupole_coupling_size_MHz": 7.3, "highest_NQR_line_MHz": 2.06}, "O4": {"Vzz_1e21_V_per_m2": -16.6, "asymmetry": 0.9, "isotope": "17O", "quadrupole_coupling_size_MHz": 10.3, "highest_NQR_line_MHz": 2.77}, "O5": {"Vzz_1e21_V_per_m2": -12.6, "asymmetry": 0.42, "isotope": "17O", "quadrupole_coupling_size_MHz": 7.83, "highest_NQR_line_MHz": 2.28}, "O6": {"Vzz_1e21_V_per_m2": -13.2, "asymmetry": 0.86, "isotope": "17O", "quadrupole_coupling_size_MHz": 8.15, "highest_NQR_line_MHz": 2.21}, "N1": {"Vzz_1e21_V_per_m2": -3.2, "asymmetry": 0.99, "isotope": "14N", "quadrupole_coupling_size_MHz": 1.58, "highest_NQR_line_MHz": 1.58}, "N2": {"Vzz_1e21_V_per_m2": 3.16, "asymmetry": 0.17, "Vzz_axis": "towards a neighbouring C", "isotope": "14N", "quadrupole_coupling_size_MHz": 1.56, "highest_NQR_line_MHz": 1.24}}}, "ground_state": {"method": "r²SCAN+rVV10", "program": "dft", "energy_above_hull_meV_per_atom": 116, "magnetic_order": "none"}, "notes_on_the_results": {"notes": ["By Löwdin's projections, N1's p orbital along the axis of Vzz holds 1.43 electrons, and the two across it 1.27 each on average; N2's p orbital along the axis of Vzz holds 1.25 electrons, and the two across it 1.43 each on average. These counts move charge from anions to cations, so they compare only between sites with like neighbours, and to about 0.03 electron. In our tests an imbalance of under 0.2 electron followed the gradient poorly.", "Where the asymmetry is near 1, Vzz's sign and axis say little."]}, "run_times": {"this_property": ["r²SCAN+rVV10 single point with electric field gradients (60 atoms, 80 k-points): 21 s on 16 vCPUs (AMD EPYC).", "r²SCAN+rVV10 single point (60 atoms, 80 k-points): 33 s on 16 vCPUs (AMD EPYC).", "Together these used 14 vCPU-minutes."]}}